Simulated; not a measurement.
{"formula": "Mn2Pd4AlSn", "space_group": "R-3m", "property": "electric field gradients and quadrupole couplings", "method": {"name": "r²SCAN", "program": "our DFT code", "known_error": "In our tests on 74 crystals, none a known magnet or with a U, 83 quadrupole couplings lay typically 10% from the measured ones, but small ones can be far off, and in four salts with nearly degenerate d orbitals Fe's Mössbauer splittings were mostly 1.6 to 3 times too large."}, "notes": ["The gradients are for atoms at rest. Vzz is the tensor's principal value of largest size. A coupling is the size of eQVzz/h, for the isotope's tabulated quadrupole moment Q (Stone, IAEA, INDC(NDS)-0833, 2021). A site's number counts its element's sites in the structure's order.", "Spin–orbit coupling is left out, which can move the gradients at and beside Sn. In our tests it moved some heavy elements' by next to nothing, and Bi's in Bi₂Se₃ by over half.", "The gradients are those of the magnetic state, whose order, uneven filling of the orbitals or slight distortion can give a site a gradient or an asymmetry that the structure's symmetry forbids. Where it makes a site's atoms differ, the largest is given. An NQR line leaves out the hyperfine field of that order, which would split it.", "The remaining notes are on the crystal's structure and ground state.", "r²SCAN can give a metal moments that are too large, or that the real one lacks, and can choose the wrong order."], "caution": "Some of these results are doubtful; see the notes after them.", "values": {"sites": {"Mn": {"Vzz_1e21_V_per_m2": 0.66, "asymmetry": 0.0, "isotope": "55Mn", "quadrupole_coupling_size_MHz": 5.28, "highest_NQR_line_MHz": 1.58}, "Pd1": {"Vzz_1e21_V_per_m2": 0.98, "asymmetry": 0.0, "isotope": "105Pd", "quadrupole_coupling_size_MHz": 15.6, "highest_NQR_line_MHz": 4.67}, "Pd2": {"Vzz_1e21_V_per_m2": null}, "Al": {"Vzz_1e21_V_per_m2": -0.33, "asymmetry": 0.0, "Vzz_axis": "along c (towards a neighbouring Pd)", "isotope": "27Al", "quadrupole_coupling_size_MHz": 1.17, "highest_NQR_line_MHz": 0.35}, "Sn": {"Vzz_1e21_V_per_m2": -0.55, "asymmetry": 0.0}}}, "structure": {"cell": {"a": 4.424, "c": 21.864}, "sites": [["Mn", "6c", 0, 0, 0.2507], ["Pd", "6c", 0, 0, 0.1184], ["Pd", "6c", 0, 0, 0.3711], ["Al", "3a", 0, 0, 0], ["Sn", "3b", 0, 0, 0.5]], "relaxed_in": "r²SCAN", "starting_structure": "a calculated one, made by putting other elements into a structure from the Materials Project or the Crystallography Open Database and relaxing it with the learned potential PET-OMat"}, "ground_state": {"method": "r²SCAN", "program": "our DFT code", "energy_above_hull_meV_per_atom": 9, "magnetic_order": "ferromagnetic"}, "notes_on_the_results": {"notes": ["In 10²¹ V/m², Vzz comes out as −0.15 (asymmetry 0.00) at Pd2. That isn't given as a value, since it changes much with the k-points.", "By Löwdin's projections, Al's p orbital along the axis of Vzz holds 0.84 electrons, and the two across it 0.85 each on average. These counts move charge from anions to cations, so they compare only between sites with like neighbours, and to about 0.03 electron. In our tests an imbalance of under 0.2 electron followed the gradient poorly.", "The gradient at Pd1 is what is left of large parts that cancel. In our repeats of gradients over 0.3 × 10²¹ V/m² that passed our other checks, our DFT code's and VASP's sizes differed by over a quarter at 3 of 36 sites of Pd and 12 of 55 of Pt.", "At Mn, Pd1 and Sn, a coarser mesh of k-points may change the gradient by up to a quarter, or by 0.04 × 10²¹ V/m² where it is small."]}, "run_times": {"this_property": ["Our DFT code, r²SCAN single point with electric field gradients, 2 runs (8 atoms, spin-polarised): 34 s (1,728 k-points) and 58 s (4,000 k-points) on 16 vCPUs (AMD EPYC).", "Our DFT code, r²SCAN single point (8 atoms, 864 k-points, spin-polarised): 25 s on 16 vCPUs (AMD EPYC).", "Together these used 31 vCPU-minutes."]}}